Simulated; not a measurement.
{"title": "Si₂H₅* + H* → SiH₂* + SiH₄(g), at two neighbouring rebonded atoms at a step's foot (Si–Si₂H₅ and Si–H) on otherwise H-covered Si(001)-2×1 with rebonded SB steps", "sort": "elimination from an adsorbed fragment", "process": "epitaxy on Si from the vapour, or its doping, pretreatment or contamination", "equation": "Si₂H₅* + H* → SiH₂* + SiH₄(g)", "surface": "H-covered Si(001)-2×1 with rebonded SB steps: a strip of the top layer, three dimers long, that repeats every eight surface spacings. The steps cross its dimer rows, and the lower terrace's first atoms are bonded to their edges. Each dangling bond bears H, except at the reacting site. The site is two neighbouring rebonded atoms at a step's foot (Si and Si), of which the first bears Si₂H₅ and the second H. In the equation, * marks a group on the surface.", "series": [{"series": "elimination from an adsorbed fragment, as the face changes (reaction: Si₂H₅* + H* → SiH₂* + SiH₄(g); crystal: Si; cover of the other sites: H)", "what_changes": "the face", "here": "(001)-2×1 with rebonded SB steps, at two neighbouring rebonded atoms at a step's foot (Si–Si₂H₅ and Si–H)"}, {"series": "elimination from an adsorbed fragment, as the reaction changes (crystal: Si; face: (001)-2×1 with rebonded SB steps; cover of the other sites: H; site: two neighbouring rebonded atoms at a step's foot)", "what_changes": "the reaction", "here": "Si₂H₅* + H* → SiH₂* + SiH₄(g), at two neighbouring rebonded atoms at a step's foot (Si–Si₂H₅ and Si–H)"}], "method": {"slab": "The slab has 7 atomic layers, and was built at the bulk's r²SCAN+rVV10 lattice constants. Its lowest two layers are held, as is the underside's ending of H. The top's reconstruction and cover were chosen, and weren't tested against others. For this record DFT relaxed all but the 128 held atoms of the slab's 302 (Si₂₀₆H₉₆), in a periodic cell of 15.37 by 30.75 Å at 90° (4.73 nm²) that is 25 Å high.", "dft": "Plane-wave PAW DFT in our DFT code, with a cutoff of 510 eV (around which the plane waves fade out), the single k-point (0.25, 0.25), Gaussian smearing of 0.02 eV and a dipole correction. Each gas is one molecule in a box, at the same cutoff. Structures were converged on r²SCAN+rVV10's own forces, to 0.03 eV/Å unless a doubt says otherwise, by our optimiser, in which a learned potential only chooses the next point. Each energy is then a single point with a search for lower electronic states, magnetic ones included. The values in HSE06-D3(BJ), rev-vdW-DF2 and RPBE are such single points on r²SCAN+rVV10's structures, and not those methods' own minima or saddles. RPBE has no dispersion term, so can put a state that dispersion binds, as it does a large adsorbed molecule, far too high.", "search": "Paths were searched with the potential PET-MAD (PET-MAD-S 1.6, learned from r²SCAN without spin), with D3(BJ) added. From 2 choices of reacting atoms it relaxed 103 poses with the bonds half made, tried to climb from 14 of them to saddles, and drove the bonds from 10 other starts, and found 10 paths, repeats included. The choices were of these sorts: the group's SiH₃ leaves with the other site's H; the group's SiH₃ leaves with the other site's H, and its Si atom bonds to that site. 4 of the lowest paths were then tried in DFT. The record gives one that runs downhill from the gas if there is one, and otherwise the lowest, preferring those without side reactions. Each saddle has a negative curvature in DFT, and was followed down on both sides. A lower path, or another reaction altogether, may exist.", "clusters": "A value “on a cluster” is the slab's in HSE06-D3(BJ), plus the named method's less HSE06-D3(BJ)'s on H16Si7, which is cut from each structure around the reacting atoms, with H on its 10 cut bonds. A gas is its own cluster. Those runs are our DFT code's, all-electron and scalar-relativistic, with the functionals in x2c-TZVPPall with added diffuse functions, and with no counterpoise correction. CCSD(T) is on restricted Hartree–Fock orbitals, with a frozen core and frozen natural orbitals, in x2c-TZVPPall, and MP2 adds the step to x2c-QZVPPall with diffuse functions, without extrapolating. Whatever the cluster leaves out, such as most of a molecule's binding by dispersion, stays the hybrid's. As a test of the cut, the change from r²SCAN+rVV10 to HSE06-D3(BJ) in the barrier differs by 0.01 eV between cluster and slab, or 0% of that value.", "zero_point_terms": "They are harmonic, from the vibrations of 13 atoms at and around the reacting bonds, with all the others held. Each is for r²SCAN+rVV10's own states, and needn't suit a method whose value is between others."}, "known_errors": ["This sort of step hasn't been checked against measurements. Where 17 of our saddles' energies from the gas were set against experiments, mostly for small molecules on silicon and metals, r²SCAN+rVV10 was off by 0.38 eV on average (70% of their mean size), and too low in 16. On the same structures the error was 0.30 eV (55%) in rev-vdW-DF2, 0.28 eV (51%) in RPBE.", "In 94 random steps of this kind, a second search with two to four times the tries found a path more than 0.1 eV lower, or one with no barrier, in 6, where barriers averaged 1.0 eV. Six slower ones hadn't ended, and neither search can find a mechanism that wasn't among its routes.", "On our structures, mostly of non-metals, VASP's single points repeated 133 of r²SCAN+rVV10's barriers to 0.008 eV on average (1% of their mean size), and 159 reaction energies to 0.012 eV (1%). A finer k-mesh moved such values by under 0.01 eV on average (under 1%), and by 0.17 eV at most.", "Energies are electronic ones, extrapolated to no smearing, with no zero-point, thermal or entropy terms and no spin–orbit coupling. They hold for this slab and coverage, and the slab's size wasn't varied for this case."], "reacting_bonds": {"site_and_mechanism": "the group's SiH₃ leaves with the other site's H", "bonds_to_form": ["Si297–H295"], "bonds_to_break": ["Si296–Si297", "Si24–H295"]}, "outcome": "One saddle was found on the path.", "values": [{"quantity": "barrier", "definition": "The energy of the saddle less that of the surface before the step.", "eV": {"r²SCAN+rVV10": 2.6, "CCSD(T) on a cluster": 2.91, "HSE06-D3(BJ)": 2.58, "rev-vdW-DF2": 2.49, "RPBE": 2.61, "ωB97M-V on a cluster": 2.82}, "agreement": "The slab's 3 methods with dispersion span 0.11 eV, or 4% of r²SCAN+rVV10's value.", "zero_point_term_to_add_eV": {"r²SCAN+rVV10": -0.03}}, {"quantity": "reverse barrier", "definition": "The energy of the saddle less that of the path's end.", "eV": {"r²SCAN+rVV10": 1.54, "CCSD(T) on a cluster": 1.86, "HSE06-D3(BJ)": 1.53, "rev-vdW-DF2": 1.56, "RPBE": 1.64, "ωB97M-V on a cluster": 1.78}, "agreement": "The slab's 3 methods with dispersion span 0.03 eV, or 2% of r²SCAN+rVV10's value.", "zero_point_term_to_add_eV": {"r²SCAN+rVV10": -0.01}}, {"quantity": "reaction energy", "definition": "The energy of the products apart less that of the surface before the step. It's negative where the step releases energy. The surface after was relaxed from this path's end, and may not be in its lowest form.", "eV": {"r²SCAN+rVV10": 1.28, "CCSD(T) on a cluster": 1.33, "HSE06-D3(BJ)": 1.38, "rev-vdW-DF2": 1.17, "RPBE": 0.83, "ωB97M-V on a cluster": 1.34}, "agreement": "The slab's 3 methods with dispersion agree on the sign, and span 0.21 eV, or 16% of r²SCAN+rVV10's value. RPBE, without dispersion, has the same sign as r²SCAN+rVV10.", "zero_point_term_to_add_eV": {"r²SCAN+rVV10": -0.04}}, {"quantity": "reaction energy before anything leaves", "definition": "The energy of the path's end less that of the surface before the step.", "eV": {"r²SCAN+rVV10": 1.05, "CCSD(T) on a cluster": 1.05, "HSE06-D3(BJ)": 1.05, "rev-vdW-DF2": 0.93, "RPBE": 0.97, "ωB97M-V on a cluster": 1.04}, "agreement": "The slab's 3 methods with dispersion agree on the sign, and span 0.12 eV, or 11% of r²SCAN+rVV10's value. RPBE, without dispersion, has the same sign as r²SCAN+rVV10.", "zero_point_term_to_add_eV": {"r²SCAN+rVV10": -0.02}}, {"quantity": "desorption energy of what leaves", "definition": "The energy of the products apart less that of the path's end. It includes the surface's relaxation afterwards, and no barrier to it was searched for.", "eV": {"r²SCAN+rVV10": 0.23, "CCSD(T) on a cluster": 0.28, "HSE06-D3(BJ)": 0.33, "rev-vdW-DF2": 0.24, "RPBE": -0.14, "ωB97M-V on a cluster": 0.3}, "agreement": "The slab's 3 methods with dispersion agree on the sign, and span 0.10 eV, or 43% of r²SCAN+rVV10's value. RPBE, without dispersion, has the opposite sign to r²SCAN+rVV10.", "zero_point_term_to_add_eV": {"r²SCAN+rVV10": -0.02}}], "rate_constants": {"about": "log₁₀ of rates in s⁻¹ over one saddle at one site, by harmonic transition-state theory. Each takes its method's energies, and r²SCAN+rVV10's quantum vibrations of the atoms that the zero-point terms cover, with those under 50 cm⁻¹ raised to that. The spread is that of the methods with dispersion. It isn't the whole error, since tunnelling, other paths, anharmonic motion and the other atoms' entropy are left out. None is given where a barrier is too low for the theory, or from a molecule that the method binds by under 3kT. They haven't been checked against measurements, and aren't rates of growth or etching.", "tables": [{"of": "From the surface before the step over the saddle.", "rates": [{"celsius": 400, "log10_per_second": {"r²SCAN+rVV10": -7.5, "CCSD(T) on a cluster": -9.8, "HSE06-D3(BJ)": -7.4, "rev-vdW-DF2": -6.7, "RPBE": -7.6, "ωB97M-V on a cluster": -9.1}, "spread_in_decades": 3.1}, {"celsius": 600, "log10_per_second": {"r²SCAN+rVV10": -3.1, "CCSD(T) on a cluster": -4.9, "HSE06-D3(BJ)": -3.0, "rev-vdW-DF2": -2.4, "RPBE": -3.1, "ωB97M-V on a cluster": -4.3}, "spread_in_decades": 2.5}, {"celsius": 800, "log10_per_second": {"r²SCAN+rVV10": -0.3, "CCSD(T) on a cluster": -1.8, "HSE06-D3(BJ)": -0.2, "rev-vdW-DF2": 0.2, "RPBE": -0.4, "ωB97M-V on a cluster": -1.3}, "spread_in_decades": 2.0}, {"celsius": 1000, "log10_per_second": {"r²SCAN+rVV10": 1.6, "CCSD(T) on a cluster": 0.4, "HSE06-D3(BJ)": 1.6, "rev-vdW-DF2": 2.0, "RPBE": 1.5, "ωB97M-V on a cluster": 0.7}, "spread_in_decades": 1.6}]}, {"of": "Backwards from the path's end over the saddle. The molecule can desorb instead, so this doesn't rank gases by how readily they react.", "rates": [{"celsius": 400, "log10_per_second": {"r²SCAN+rVV10": -0.9, "CCSD(T) on a cluster": -3.3, "HSE06-D3(BJ)": -0.8, "rev-vdW-DF2": -1.0, "RPBE": null, "ωB97M-V on a cluster": -2.7}, "spread_in_decades": 2.5}, {"celsius": 600, "log10_per_second": {"r²SCAN+rVV10": null, "CCSD(T) on a cluster": -0.2, "HSE06-D3(BJ)": 1.7, "rev-vdW-DF2": null, "RPBE": null, "ωB97M-V on a cluster": 0.3}}, {"celsius": 800, "log10_per_second": {"r²SCAN+rVV10": null, "CCSD(T) on a cluster": null, "HSE06-D3(BJ)": 3.3, "rev-vdW-DF2": null, "RPBE": null, "ωB97M-V on a cluster": null}}]}]}, "states": {"about": "All of these are r²SCAN+rVV10's, unless a key names another method. An atom's number is its place in the cell, and a bonded neighbour is any atom within about 1.3 times the sum of the covalent radii, which at a saddle can be a mere contact. Energies count from the surface before the step, with any arriving gas far away. An imaginary wavenumber is from DFT's curvature along a direction that the optimiser's model gave, so its size is a lower limit. Stiff vibrations are the harmonic ones above 1300 cm⁻¹, of the atoms around the reacting bonds alone. Bader's charges are left out where their basins were doubtful, and on a slab with covalent bonds between like atoms, where their signs can mislead. Löwdin's are on another scale, and are too positive by the electrons that their orbitals miss, as their mean shows. A slab's gap and edges are those of the whole thin slab at its k-points, surface states and underside included, so they aren't the material's own. Those points omit Γ, so they can overstate even the slab's gap, and serve only to compare states. Where a molecule has no bound empty level, its LUMO is a state of its box. The dipole is the whole cell's, and is positive where its positive end is on top.", "in_order": [{"state": "the surface before the step", "is": "a minimum", "energy_eV": 0.0, "lengths_Å": {"Si297–H295": 3.63, "Si296–Si297": 2.34, "Si24–H295": 1.49}, "stiff_vibrations_per_cm": [2149, 2179, 2186, 2190, 2205, 2213], "bonded_neighbours_Å": {"Si24": "H295 1.49, Si55 2.39, Si56 2.40, Si28 2.50", "H295": "Si24 1.49", "Si296": "H302 1.49, H301 1.49, Si297 2.34, Si23 2.34", "Si297": "H298 1.49, H300 1.49, H299 1.49, Si296 2.34"}, "loewdin_charges_e": {"Si24": 0.16, "H295": -0.05, "Si296": 0.25, "Si297": 0.39, "mean of all atoms": 0.04}, "gap_eV": {"r²SCAN+rVV10": 1.42, "HSE06-D3(BJ)": 1.86}, "band_edges_from_the_vacuum_eV": {"r²SCAN+rVV10": {"highest_filled": -5.28, "lowest_empty": -3.86}, "HSE06-D3(BJ)": {"highest_filled": -5.52, "lowest_empty": -3.66}}, "dipole_e_Å": 0.49}, {"state": "the path's start", "is": "a minimum", "energy_eV": 0.01, "lengths_Å": {"Si297–H295": 3.25, "Si296–Si297": 2.35, "Si24–H295": 1.49}}, {"state": "the saddle", "is": "a saddle", "energy_eV": 2.6, "lengths_Å": {"Si297–H295": 1.67, "Si296–Si297": 2.81, "Si24–H295": 1.65}, "angles_deg": {"Si296–Si297–H295": 86, "Si24–H295–Si297": 100}, "imaginary_wavenumber_per_cm": 266, "stiff_vibrations_per_cm": [1306, 1455, 2086, 2107, 2115, 2129, 2197], "bonded_neighbours_Å": {"Si24": "H295 1.65, Si55 2.44, Si56 2.53, Si28 2.53, Si297 2.55, Si296 2.75", "H295": "Si24 1.65, Si297 1.67", "Si296": "H301 1.50, H302 1.50, Si23 2.34, Si24 2.75, Si297 2.81", "Si297": "H298 1.49, H300 1.50, H299 1.50, H295 1.67, Si24 2.55, Si296 2.81"}, "loewdin_charges_e": {"Si24": 0.24, "H295": -0.07, "Si296": 0.19, "Si297": 0.58, "mean of all atoms": 0.04}, "gap_eV": {"r²SCAN+rVV10": 1.16, "HSE06-D3(BJ)": 1.55}, "dipole_e_Å": 0.45}, {"state": "the path's end", "is": "a minimum", "energy_eV": 1.05, "lengths_Å": {"Si297–H295": 1.49, "Si296–Si297": 4.45, "Si24–H295": 3.72}, "stiff_vibrations_per_cm": [2146, 2163, 2213, 2228, 2235, 2237], "bonded_neighbours_Å": {"Si24": "Si55 2.38, Si296 2.41, Si56 2.46, Si28 2.50", "H295": "Si297 1.49", "Si296": "H301 1.49, H302 1.49, Si24 2.41, Si23 2.41", "Si297": "H300 1.48, H299 1.48, H298 1.48, H295 1.49"}, "loewdin_charges_e": {"Si24": 0.01, "H295": -0.11, "Si296": 0.33, "Si297": 0.54, "mean of all atoms": 0.04}, "gap_eV": {"r²SCAN+rVV10": 1.42, "HSE06-D3(BJ)": 1.85}, "dipole_e_Å": 0.52, "other_bonds_since_the_reactants": "Si24–Si296 formed"}, {"state": "the surface after the step", "is": "a minimum", "stiff_vibrations_per_cm": [2149, 2165], "bonded_neighbours_Å": {"Si24": "Si55 2.38, Si296 2.41, Si56 2.46, Si28 2.50", "Si296": "H301 1.49, H302 1.49, Si24 2.41, Si23 2.41"}, "loewdin_charges_e": {"Si24": 0.02, "Si296": 0.33, "mean of all atoms": 0.04}, "gap_eV": {"r²SCAN+rVV10": 1.42, "HSE06-D3(BJ)": 1.85}, "band_edges_from_the_vacuum_eV": {"r²SCAN+rVV10": {"highest_filled": -5.28, "lowest_empty": -3.86}, "HSE06-D3(BJ)": {"highest_filled": -5.51, "lowest_empty": -3.66}}, "dipole_e_Å": 0.49, "other_bonds_since_the_reactants": "Si24–Si296 formed"}, {"state": "the leaving gas", "is": "a molecule of SiH₄", "lengths_Å": {"Si297–H295": 1.48}, "stiff_vibrations_per_cm": [2238, 2242, 2243, 2243], "bonded_neighbours_Å": {"H295": "Si297 1.48", "Si297": "H298 1.48, H299 1.48, H295 1.48, H300 1.48"}, "loewdin_charges_e": {"H295": -0.08, "Si297": 0.56, "mean of all atoms": 0.05}, "homo_lumo_gap_eV": {"r²SCAN+rVV10": 8.81, "HSE06-D3(BJ)": 9.02}}]}, "structures": {"about": "Positions in Å of the reacting groups and the atoms that hold them, with the vacuum along +z. The slab is periodic in its plane, so two bonded atoms may be printed a cell apart. The minima and saddles are r²SCAN+rVV10's.", "the path's start": "Si23 7.71 10.63 13.74; Si24 11.51 10.63 13.73; Si28 11.47 13.13 13.57; Si55 9.61 9.85 12.52; Si56 13.45 9.88 12.56; H295 11.49 10.14 15.14; Si296 7.84 9.90 15.96; Si297 9.25 11.35 17.16; H298 10.36 10.62 17.83; H299 9.86 12.35 16.23; H300 8.47 12.10 18.18; H301 6.49 9.91 16.59; H302 8.35 8.50 16.01", "the saddle": "Si23 7.78 10.66 13.76; Si24 11.33 10.66 13.84; Si28 11.45 13.18 13.55; Si55 9.55 9.84 12.38; Si56 13.40 9.88 12.61; H295 12.33 10.50 15.14; Si296 9.22 10.00 15.48; Si297 11.51 11.44 16.26; H298 11.49 10.32 17.23; H299 12.77 12.25 16.41; H300 10.43 12.43 16.56; H301 8.77 10.25 16.89; H302 9.41 8.52 15.34", "the path's end": "Si23 7.90 10.64 13.75; Si24 11.32 10.64 13.75; Si28 11.43 13.13 13.55; Si55 9.61 9.89 12.26; Si56 13.39 9.86 12.68; H295 13.51 12.71 15.93; Si296 9.61 9.92 15.29; Si297 13.08 11.99 17.16; H298 13.05 10.53 16.88; H299 14.03 12.28 18.25; H300 11.72 12.44 17.53; H301 9.61 10.37 16.71; H302 9.61 8.43 15.27"}, "run_times": ["relaxations with the learned potential PET-MAD and D3(BJ) (302 atoms): 65 s on 8 vCPUs (AMD EPYC).", "search for the step's paths with the learned potential PET-MAD and D3(BJ) (302 atoms): 9,458 s on 16 vCPUs (AMD EPYC).", "r²SCAN+rVV10 relaxation in our DFT code, with the learned potential PET-MAD choosing the steps, 2 runs (297 to 302 atoms): 124 to 480 s each on 16 vCPUs (AMD EPYC, Intel Xeon).", "a run of our DFT code that needed more memory, 7 runs (297 to 302 atoms): 144 to 1,704 s each on 16 vCPUs (AMD EPYC, Intel Xeon).", "r²SCAN+rVV10 single point in our DFT code, with a search for lower electronic states, 3 runs (297 to 302 atoms): 289 to 1,009 s each on 32 vCPUs (AMD EPYC, AMD EPYC 9755, Intel Xeon).", "r²SCAN+rVV10 search for saddles and their ends in our DFT code, with the learned potential PET-MAD choosing the steps (302 atoms): 11,322 s on 16 vCPUs (AMD EPYC).", "r²SCAN+rVV10 single point in our DFT code, with a search for lower electronic states, 3 runs (302 atoms): 486 to 540 s each on 16 vCPUs (AMD EPYC).", "r²SCAN+rVV10 relaxation of a molecule in our DFT code, with the learned potential PET-MAD choosing the steps (5 atoms): 25 s on 8 vCPUs (Intel Xeon).", "r²SCAN+rVV10 single point of a molecule in our DFT code, with a search for lower electronic states (5 atoms): 32 s on 8 vCPUs (Intel Xeon).", "rev-vdW-DF2 single point of a molecule in our DFT code, with a search for lower electronic states (5 atoms): 22 s on 8 vCPUs (Intel Xeon).", "RPBE single point of a molecule in our DFT code, with a search for lower electronic states (5 atoms): 13 s on 8 vCPUs (Intel Xeon).", "HSE06-D3(BJ) single point of a molecule in our DFT code, with a search for lower electronic states (5 atoms): 36 s on 8 vCPUs (Intel Xeon).", "rev-vdW-DF2 single point in our DFT code, with a search for lower electronic states (302 atoms): 294 s on 32 vCPUs (AMD EPYC 9755).", "RPBE single point in our DFT code, with a search for lower electronic states (302 atoms): 218 s on 16 vCPUs (AMD EPYC).", "HSE06-D3(BJ) single point in our DFT code, with a search for lower electronic states (302 atoms): 2,549 s on 32 vCPUs (AMD EPYC 9755).", "rev-vdW-DF2 single points on 3 structures in our DFT code, with a search for lower electronic states (302 atoms): 731 s on 32 vCPUs (AMD EPYC 9755).", "RPBE single points on 3 structures in our DFT code, with a search for lower electronic states (302 atoms): 1,477 s on 16 vCPUs (Intel Xeon).", "HSE06-D3(BJ) single points on 3 structures in our DFT code, with a search for lower electronic states (302 atoms): 7,396 s on 32 vCPUs (AMD EPYC 9755).", "r²SCAN+rVV10 force constants by finite differences in our DFT code, 4 runs (297 to 302 atoms): 2,444 to 8,255 s each on 16 vCPUs (AMD EPYC, Intel Xeon).", "r²SCAN+rVV10 force constants by finite differences in our DFT code (5 atoms): 116 s on 8 vCPUs (Intel Xeon).", "single points of a molecule or a capped cluster in HSE06-D3(BJ), ωB97M-V, r²SCAN+rVV10, in a triple-zeta basis, in our DFT code, 5 runs (5 to 23 atoms): 6 to 33 s each on 8 vCPUs (Intel Xeon).", "CCSD(T) of a molecule or a capped cluster in a triple-zeta basis, with MP2 in a quadruple-zeta one, in our DFT code, 4 runs (18 to 23 atoms): 54 to 444 s each on 16 vCPUs (AMD EPYC, Intel Xeon).", "CCSD(T) of a molecule or a capped cluster in a triple-zeta basis, with MP2 in a quadruple-zeta one, in our DFT code (5 atoms): 8 s on 8 vCPUs (Intel Xeon)."]}